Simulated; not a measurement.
{"formula": "Ca2W3O8", "space_group": "Cm", "property": "electric field gradients and quadrupole couplings", "method": {"name": "r²SCAN+U (U = 3 eV on W)", "program": "dft", "known_error": "In our tests on 74 crystals, none a known magnet or with a U, 83 quadrupole couplings lay typically 10% from the measured ones, but small ones can be far off, and in four salts with nearly degenerate d orbitals Fe's Mössbauer splittings were mostly 1.6 to 3 times too large."}, "notes": ["The gradients are for atoms at rest. Vzz is the tensor's principal value of largest size. A coupling is the size of eQVzz/h, for the isotope's tabulated quadrupole moment Q (Stone, IAEA, INDC(NDS)-0833, 2021). A site's number counts its element's sites in the structure's order.", "Spin–orbit coupling is left out, which can move the gradients at and beside W. In our tests it moved some heavy elements' by next to nothing, and Bi's in Bi₂Se₃ by over half.", "We haven't compared a gradient at W1 and W2 with measurement, so the known error doesn't cover it.", "The remaining notes are on the crystal's structure and ground state.", "In our tests on oxides, the gap in r²SCAN with a U missed measured ones by 0.5 eV on average, and was about as often too wide as too narrow.", "A U works against bonds between atoms of Mo or W, and favours moments in their place: in our tests with r²SCAN, it removed the pairs of MoO₂'s measured structure, and took the real La₂Mo₂O₇ from 9 to 67 meV per atom above the hull. This crystal has such bonds, so its energy above the hull is probably too high."], "caution": "Some of these results are doubtful; see the notes after them.", "values": {"sites": {"Ca1": {"Vzz_1e21_V_per_m2": -3.46, "asymmetry": 0.34, "isotope": "43Ca", "quadrupole_coupling_size_MHz": 3.41, "highest_NQR_line_MHz": 0.722}, "Ca2": {"Vzz_1e21_V_per_m2": 3.88, "asymmetry": 0.71, "isotope": "43Ca", "quadrupole_coupling_size_MHz": 3.83, "highest_NQR_line_MHz": 0.776}, "W1": {"Vzz_1e21_V_per_m2": -10.4, "asymmetry": 0.59}, "W2": {"Vzz_1e21_V_per_m2": -24.3, "asymmetry": 0.55}, "O1": {"Vzz_1e21_V_per_m2": 3.11, "asymmetry": 0.78, "Vzz_axis": "along b", "isotope": "17O", "quadrupole_coupling_size_MHz": 1.92, "highest_NQR_line_MHz": 0.528}, "O2": {"Vzz_1e21_V_per_m2": -6.04, "asymmetry": 0.83, "Vzz_axis": "at 88° to its shortest bond (to W)", "isotope": "17O", "quadrupole_coupling_size_MHz": 3.74, "highest_NQR_line_MHz": 1.02}, "O3": {"Vzz_1e21_V_per_m2": 0.79, "asymmetry": 0.45, "Vzz_axis": "along b", "isotope": "17O", "quadrupole_coupling_size_MHz": 0.49, "highest_NQR_line_MHz": 0.142}, "O4": {"Vzz_1e21_V_per_m2": -1.82, "asymmetry": 0.13, "Vzz_axis": "at 42° to its shortest bond (to W)", "isotope": "17O", "quadrupole_coupling_size_MHz": 1.12, "highest_NQR_line_MHz": 0.336}, "O5": {"Vzz_1e21_V_per_m2": -4.2, "asymmetry": 0.49, "Vzz_axis": "at 82° to its shortest bond (to W)", "isotope": "17O", "quadrupole_coupling_size_MHz": 2.6, "highest_NQR_line_MHz": 0.747}, "O6": {"Vzz_1e21_V_per_m2": 1.84, "asymmetry": 0.78, "Vzz_axis": "at 60° to its shortest bond (to W)", "isotope": "17O", "quadrupole_coupling_size_MHz": 1.14, "highest_NQR_line_MHz": 0.313}}}, "structure": {"cell": {"a": 11.528, "b": 5.834, "c": 5.065, "beta": 105.64}, "sites": [["Ca", "2a", 0, 0, 0], ["Ca", "2a", 0.4416, 0, 0.3269], ["W", "2a", 0.714, 0, 0.0996], ["W", "4b", 0.2142, 0.2694, 0.6687], ["O", "2a", 0.1162, 0, 0.7185], ["O", "2a", 0.3082, 0, 0.5777], ["O", "2a", 0.5797, 0, 0.7378], ["O", "2a", 0.8195, 0, 0.5308], ["O", "4b", 0.117, 0.2771, 0.2647], ["O", "4b", 0.3333, 0.2698, 0.0352]], "relaxed_in": "r²SCAN+U (U = 3 eV on W)", "starting_structure": "a calculated one from the Open Quantum Materials Database"}, "ground_state": {"method": "r²SCAN+U", "program": "dft", "energy_above_hull_meV_per_atom": 170, "magnetic_order": "none"}, "notes_on_the_results": {"notes": ["By Löwdin's projections, O1's p orbital along the axis of Vzz holds 1.61 electrons, and the two across it 1.69 each on average; O2's p orbital along the axis of Vzz holds 1.78 electrons, and the two across it 1.62 each on average; O5's p orbital along the axis of Vzz holds 1.74 electrons, and the two across it 1.65 each on average. These counts move charge from anions to cations, so they compare only between sites with like neighbours, and to about 0.03 electron. In our tests an imbalance of under 0.2 electron followed the gradient poorly.", "Where the asymmetry is near 1, Vzz's sign and axis say little.", "The remaining notes are on the crystal's structure and ground state.", "The lowest calculated mixture of competing phases rests on the fitted energy of W, with which that metal's compounds are usually off by 0.1 eV for each of its atoms, and seldom by over 0.3. Alloys and other metal-rich compounds of W are left out in r²SCAN+U, and one of them might lower the mixture."]}, "run_times": {"this_property": ["r²SCAN+U single point with electric field gradients (13 atoms, 256 k-points): 41 s on 4 vCPUs (AMD EPYC).", "r²SCAN+U single point (13 atoms, 256 k-points): 53 s on 4 vCPUs (AMD EPYC).", "Together these used 6.3 vCPU-minutes."]}}